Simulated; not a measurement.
{"formula": "TiPtGe", "space_group": "Pnma", "property": "Seebeck coefficient against doping and temperature", "of": {"carriers": "electrons"}, "method": {"name": "Boltzmann equation at a constant relaxation time, on HSE06's bands with spin–orbit coupling, as our own script fitted them to its levels and r²SCAN's", "program": "The DFT code and BoltzTraP2 26.3.1", "known_error": "In our tests on five undoped semimetals at 300 K, it had the wrong sign in two, and missed the measured coefficients by 8 to 79 μV/K, while it gave another, Fe₂VAl, a false gap of about 1 eV. In later tests with the DFT code on ScAs and WSi₂, whose bands overlap by over 1 eV, it had the right signs, and missed their small coefficients by up to 7 μV/K. Our only test on a doped crystal whose bands overlap by over 0.1 eV in r²SCAN was Cu₃SbSe₄, which is really a semiconductor, and there it missed measured coefficients by up to 370 μV/K."}, "notes": ["BoltzTraP2 interpolated the bands from 670 k-points that symmetry leaves distinct, and misses further points near the edges by about 1 meV.", "Each mass is that of one parabolic band with as many electrons and the same conductivity or Seebeck coefficient. Those are of the electrons alone, and count the undoped crystal's own among them.", "The values without an axis are for grains of all orientations side by side.", "While one sign of carrier conducts, the coefficient depends on how the relaxation time changes with energy, and not on its length. The second set of values has scattering in proportion to the density of states, which in doped crystals missed measurements by more, nearly always falling short, and sometimes had the wrong sign. Among undoped semimetals it had the measured sign in CoSi, NbP, NbAs, TaAs and ScAs, but on r²SCAN's bands not in Fe₂VAl.", "Doping only moves the Fermi level in the static crystal's bands, which is crude at 10²¹ per cm³. Phonon drag and polarons are left out, and whether the crystal can be so doped or so heated isn't calculated."], "caution": "Some of these results are doubtful; see the notes after them.", "values": {"net_doping_per_cm3": [1e+18, 1e+19, 1e+20, 1e+21], "seebeck_coefficient_microvolt_per_K": {"300 K": [14, 8, -41, -31], "600 K": [5, 2, -23, -55], "900 K": [-1, -2, -14, -61]}, "seebeck_coefficient_with_scattering_by_density_of_states_microvolt_per_K": {"300 K": [-16, -16, -13, -10], "600 K": [-28, -28, -27, -12], "900 K": [-32, -32, -31, -12]}, "seebeck_coefficient_by_axis_microvolt_per_K": {"a": {"300 K": [22, 18, -22, -29], "600 K": [29, 27, 3, -52], "900 K": [25, 24, 12, -56]}, "b": {"300 K": [9, 3, -48, -36], "600 K": [-8, -10, -37, -61], "900 K": [-10, -12, -25, -66]}, "c": {"300 K": [13, 6, -47, -24], "600 K": [2, 0, -23, -47], "900 K": [-9, -10, -20, -56]}}, "conductivity_over_relaxation_time_1e18_per_ohm_m_s": {"300 K": [11, 11, 12, 41], "600 K": [18, 18, 18, 38], "900 K": [25, 25, 25, 36]}, "conductivity_over_relaxation_time_by_axis_1e18_per_ohm_m_s": {"a": {"300 K": [8.7, 8.7, 9.1, 24], "600 K": [13, 13, 13, 23], "900 K": [18, 18, 18, 23]}, "b": {"300 K": [13, 13, 15, 60], "600 K": [22, 22, 23, 56], "900 K": [33, 33, 33, 52]}, "c": {"300 K": [10, 10, 12, 38], "600 K": [18, 18, 18, 36], "900 K": [24, 24, 24, 34]}}, "undoped_seebeck_coefficient_microvolt_per_K": {"300 K": 15, "600 K": 5, "900 K": -1}, "undoped_seebeck_coefficient_with_scattering_by_density_of_states_microvolt_per_K": {"300 K": -17, "600 K": -28, "900 K": -32}, "undoped_seebeck_coefficient_by_axis_microvolt_per_K": {"a": {"300 K": 23, "600 K": 30, "900 K": 26}, "b": {"300 K": 9, "600 K": -7, "900 K": -10}, "c": {"300 K": 14, "600 K": 3, "900 K": -9}}, "undoped_conductivity_over_relaxation_time_1e18_per_ohm_m_s": {"300 K": 11, "600 K": 18, "900 K": 25}, "undoped_conductivity_over_relaxation_time_by_axis_1e18_per_ohm_m_s": {"a": {"300 K": 8.7, "600 K": 13, "900 K": 18}, "b": {"300 K": 13, "600 K": 22, "900 K": 33}, "c": {"300 K": 10, "600 K": 18, "900 K": 24}}, "undoped_carriers_of_each_sign_per_cm3": {"300 K": 5.9e+19, "600 K": 1.6e+20, "900 K": 3.2e+20}, "fermi_level_above_the_conduction_band_bottom_eV": {"300 K": [0.06, 0.06, 0.09, 0.27], "600 K": [0.07, 0.08, 0.1, 0.26], "900 K": [0.09, 0.09, 0.11, 0.24]}, "conductivity_mass_in_electron_masses": {"300 K": [0.32, 0.32, 0.36, 0.69], "600 K": [0.46, 0.46, 0.48, 0.74], "900 K": [0.63, 0.63, 0.64, 0.86]}, "seebeck_mass_in_electron_masses": {"300 K": [0.87, 0.87, 0.93, 1.0], "600 K": [1.0, 1.0, 1.0, 1.0], "900 K": [1.1, 1.1, 1.1, 1.0]}, "highest_power_factor_over_relaxation_time_1e10_W_per_m_K2_s": {"300 K": 6.8, "600 K": 13, "900 K": 14}, "doping_at_that_power_factor_per_cm3": {"300 K": 3e+20, "600 K": 7e+20, "900 K": 1e+21}, "seebeck_coefficient_at_that_power_factor_microvolt_per_K": {"300 K": -57, "600 K": -65, "900 K": -61}, "overlap_of_these_bands_eV": 0.11}, "structure": {"cell": {"a": 6.406, "b": 3.88, "c": 7.516}, "sites": [["Ti", "4c", 0.0314, 0.25, 0.1819], ["Pt", "4c", 0.1458, 0.25, 0.5648], ["Ge", "4c", 0.2451, 0.25, 0.8788]], "relaxed_in": "r²SCAN", "starting_structure": "a calculated one from the Materials Cloud three-dimensional crystals database, as copied in the data set Massive Atomic Diversity"}, "ground_state": {"method": "r²SCAN", "program": "dft", "energy_above_hull_meV_per_atom": 131, "magnetic_order": "none"}, "notes_on_the_results": {"notes": ["The bands are r²SCAN's, corrected by a fit to HSE06's own levels at 54 k-points. Near the edges the fit misses a point that is left out of it by about 17 meV, on average.", "The bands have an overlap of 0.11 eV, against an overlap of 0.14 eV in r²SCAN with spin–orbit coupling. A narrow gap or an overlap can change much with the method, and these results with it.", "Within 0.3 eV of their bottom, the conduction bands have minima at a point near k = (0.3, 0, 0.33) (4 valleys). Here k is in the reciprocal axes of the conventional cell. Near the valence band's top the fit misses one of HSE06's own levels by 25 meV. Valleys with a barrier of under 15 meV between them count as one.", "If the real crystal has a gap, even HSE06 may leave it too narrow or closed, since the structure was relaxed without one, which can move the bonds that set it.", "The undoped crystal's own electrons and holes change the coefficient by 10 μV/K or more up to 10²⁰ per cm³ at 300 K, up to 10²⁰ at 600 K and up to 10²¹ at 900 K, and the second set's often at heavier doping and lower temperature too. Those values, of which some even have their sign reversed, hang on the overlap, and on giving electrons and holes the same relaxation time.", "The undoped values hang on the overlap, and the coefficient above all on the assumption that electrons and holes have the same relaxation time. At 300 and 600 K the two sets disagree even in its sign, so the bands alone don't settle it.", "The highest power factor is sought among the dopings of 10¹⁷ to 10²¹ per cm³ that give the coefficient the carriers' own sign, and leave the Fermi level within 0.5 eV of the overlap. At 900 K it is still rising at one of those limits. At 300, 600 and 900 K its coefficient is under 100 μV/K in size, so the carriers' own conduction of heat would leave a poor thermoelectric.", "The remaining notes are on the crystal's structure and ground state.", "The crystal lies 131 meV per atom above another structure of this formula, one from the Materials Project in space group F-43m.", "The ground state's bands, in r²SCAN, touch or overlap only slightly, and that functional can close a real gap."]}, "run_times": {"this_property": ["r²SCAN+SOC single point with band energies, 14 runs (12 atoms, 280 k-points): from 22 s (bands at 12 k-points) to 46 s (bands at 70 k-points) on 16 vCPUs (AMD EPYC), summing to 8.6 min.", "Gaussian-process model of a hybrid's correction to the bands, 4 runs: 3 s each on 4 vCPUs (AMD EPYC), summing to 12 s.", "HSE06+SOC single point with band energies, 7 runs (12 atoms, 45 k-points, bands at 6 k-points, light settings): 92 s to 2.0 min each on 32 vCPUs (AMD EPYC), summing to 13 min.", "BoltzTraP2, band interpolation and Boltzmann transport (12 atoms, 11 bands, 670 irreducible k-points): 22 s on 4 vCPUs (AMD EPYC).", "BoltzTraP2, band interpolation and search for valleys (12 atoms, 11 bands, 670 irreducible k-points): 17 s on 4 vCPUs (AMD EPYC).", "Together these used 9.0 vCPU-hours."]}}